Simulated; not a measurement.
{"material": "amorphous Sn₄₉Al₂₆Si₁₆Zn₉ oxide", "family": "amorphous oxide semiconductors", "design": {"base": "Sn", "second": "Zn", "second_percent": 9, "third": "Si", "third_percent": 16, "fourth": "Al", "fourth_percent": 26}, "nominal_atomic_percent": {"Al": 9.35, "O": 64.03, "Si": 5.76, "Sn": 17.63, "Zn": 3.24}, "method": "One cell of this glass, which learned potentials quenched from the melt and DFT then relaxed. One cell's values scatter about the glass's. Springs kept the hot anions from pairing. So fast a quench leaves more disorder than a real glass has, and the composition may really crystallise or unmix. VASP then calculated the cells in r²SCAN+rVV10 at one k-point, without spin. A cell counts as relaxed if no force is over 0.15 eV/Å. A learned potential proposes how the ions follow a strain or a field, and directions in which it slides are pinned. That can leave one cell's modulus a fifth too high. The moduli are Voigt's averages, an upper bound. Neighbours are counted within 1.32 times the cation's usual distance to its three nearest anions, and their means are over the cations. The mean bond length averages each kind of bond's median. The formation energy is from the elements' crystals and molecules, whose runs had their own cutoff and k-meshes, with no correction. The electrons' responses are plain r²SCAN's. The spectrum is of independent electrons on a finer mesh, with the empty bands raised by HSE06's shift. Tauc's line is fitted where α is 30,000 to 200,000 per cm, and no gap is given where it ends well below the cells' lowest transitions. The index is at 633 nm, from ε∞ in a finite field, with that spectrum's dispersion.", "check_against_measurements": {"summary": "Against measurements on dense films and bulk glasses of oxides and oxynitrides, this method's mean error, and its root-mean-square error in a change, were: density 1% low and 5% (45 cases); Young's modulus 18% low and 21% (29 cases); index 1% high and 3% (34 cases); dielectric constant κ 3% low and 37% (76 cases); Tauc gap 13% low and 23% (31 cases, and 1 with no value). Over amorphous materials of all sorts, they were 1% high and 2% for 50 bond lengths, and 1% high and 13% for 53 coordination numbers. No formation energy or thermal conductivity was compared.", "properties": {"density": {"bar": "met", "least_change_taken_as_resolved": "12%"}, "Young's modulus": {"bar": "missed, with an error in a change of 21% (23% among films), against a bar of 11% and 64% for predicting no change", "least_change_taken_as_resolved": "26%"}, "refractive index": {"bar": "missed, with an error in a change of 4.1% among films, against a bar of 3.5% and 19% for predicting no change", "least_change_taken_as_resolved": "7%"}, "dielectric constant κ": {"bar": "missed, with an error in a change of 37% (45% among films), against a bar of 15% and 90% for predicting no change", "least_change_taken_as_resolved": "57%"}, "mean bond length": {"bar": "missed, with an error in a change of 2.7% among films, against a bar of 2% and 22% for predicting no change", "least_change_taken_as_resolved": "4%"}, "mean coordination number": {"bar": "missed, with an error in a change of 13% (15% among films), against a bar of 10% and 69% for predicting no change", "least_change_taken_as_resolved": "17%"}}}, "atoms_in_the_cell": {"Al": 10, "O": 64, "Si": 6, "Sn": 17, "Zn": 3}, "density_g_per_cm3": 5.09, "youngs_modulus_gpa": 137.673, "mean_coordination": 5.083, "mean_bond_length_angstrom": 1.937, "formation_energy_ev_per_atom": -2.307, "bulk_modulus_gpa": 105.832, "shear_modulus_gpa": 53.645, "failures": [], "structure_from_the_learned_potential": {"cubic_cell_side_angstrom": 10.627, "positions_angstrom": {"Al": [[2.201, 5.343, 0.679], [3.435, 7.687, 2.019], [9.656, 9.447, 9.569], [5.58, 3.877, 1.711], [8.293, 2.713, 2.768], [0.582, 2.391, 3.57], [9.037, 5.656, 5.858], [10.096, 3.282, 6.976], [6.802, 6.625, 7.146], [10.405, 1.281, 1.02]], "O": [[5.813, 0.359, 7.978], [6.286, 10.326, 2.535], [8.263, 5.438, 10.175], [5.656, 5.0, 0.215], [7.313, 7.889, 3.482], [10.153, 10.183, 0.515], [6.146, 5.546, 2.571], [7.336, 6.112, 5.486], [2.481, 3.562, 0.164], [9.918, 2.926, 0.468], [9.623, 1.548, 7.255], [5.881, 5.994, 8.511], [9.687, 3.944, 8.633], [0.458, 1.323, 5.005], [2.05, 0.31, 7.007], [9.648, 6.53, 4.378], [9.781, 3.395, 3.409], [3.372, 1.229, 9.718], [7.316, 2.179, 9.057], [5.726, 10.599, 10.6], [1.295, 4.824, 2.177], [4.391, 9.45, 6.007], [8.848, 6.312, 2.014], [7.043, 3.137, 3.936], [3.445, 5.808, 9.711], [1.215, 1.646, 2.075], [3.273, 0.636, 4.6], [4.208, 7.916, 3.689], [2.015, 6.329, 4.517], [4.668, 8.54, 1.115], [4.127, 2.543, 6.152], [6.394, 8.386, 7.483], [1.221, 2.916, 7.525], [8.684, 9.933, 6.128], [6.87, 1.596, 5.931], [0.135, 9.808, 8.264], [1.979, 9.267, 10.128], [5.151, 6.914, 6.171], [0.709, 5.213, 10.175], [8.592, 3.781, 6.024], [0.93, 6.81, 8.139], [0.04, 4.973, 6.316], [8.11, 10.032, 9.058], [6.084, 4.059, 6.416], [2.055, 8.753, 2.61], [7.407, 3.472, 1.419], [1.065, 8.98, 5.335], [3.255, 4.844, 6.927], [4.0, 3.384, 2.552], [10.002, 7.833, 10.213], [1.847, 3.331, 4.44], [5.155, 2.435, 0.67], [4.355, 8.603, 8.75], [9.653, 8.697, 2.666], [3.764, 0.23, 1.841], [4.759, 3.586, 8.769], [8.642, 6.437, 7.508], [3.555, 5.919, 1.897], [1.951, 7.183, 0.624], [2.989, 7.635, 7.158], [0.735, 1.386, 10.006], [4.532, 4.897, 4.654], [9.037, 1.159, 2.289], [7.194, 8.052, 0.067]], "Si": [[7.144, 3.168, 5.54], [4.904, 5.069, 9.362], [8.833, 7.396, 3.264], [4.627, 8.22, 7.06], [4.481, 4.156, 6.149], [5.136, 10.078, 1.457]], "Sn": [[5.794, 6.675, 4.249], [0.595, 8.605, 1.22], [7.08, 6.339, 0.948], [2.861, 4.833, 3.472], [2.57, 7.573, 9.207], [2.254, 1.951, 5.875], [9.872, 6.128, 9.088], [0.88, 3.318, 9.57], [2.847, 9.302, 4.528], [7.844, 0.626, 7.425], [1.864, 0.191, 8.942], [6.255, 9.156, 9.341], [1.766, 6.092, 6.42], [3.203, 2.004, 1.246], [5.312, 1.756, 9.421], [8.265, 3.453, 10.187], [10.598, 10.368, 6.273]], "Zn": [[10.251, 5.177, 2.9], [8.117, 10.089, 2.494], [5.022, 0.689, 5.845]]}}, "structure_relaxed_by_dft": {"cubic_cell_side_angstrom": 10.624, "positions_angstrom": {"Al": [[2.204, 5.341, 0.675], [3.428, 7.677, 2.01], [9.646, 9.442, 9.577], [5.584, 3.88, 1.712], [8.288, 2.713, 2.761], [0.573, 2.376, 3.572], [9.035, 5.651, 5.856], [10.089, 3.283, 6.978], [6.805, 6.632, 7.143], [10.398, 1.279, 1.015]], "O": [[5.803, 0.366, 7.969], [6.276, 10.318, 2.54], [8.269, 5.442, 10.178], [5.658, 5.001, 0.215], [7.31, 7.893, 3.489], [10.165, 10.176, 0.518], [6.152, 5.546, 2.573], [7.333, 6.101, 5.481], [2.485, 3.561, 0.164], [9.917, 2.924, 0.457], [9.615, 1.55, 7.256], [5.883, 6.002, 8.509], [9.679, 3.945, 8.63], [0.453, 1.302, 4.999], [2.044, 0.314, 7.009], [9.649, 6.529, 4.387], [9.776, 3.389, 3.406], [3.372, 1.225, 9.711], [7.312, 2.181, 9.056], [5.725, 10.601, 10.6], [1.3, 4.82, 2.173], [4.401, 9.452, 5.993], [8.852, 6.316, 2.022], [7.042, 3.144, 3.927], [3.448, 5.812, 9.715], [1.208, 1.643, 2.073], [3.263, 0.639, 4.597], [4.206, 7.909, 3.678], [2.019, 6.333, 4.505], [4.659, 8.533, 1.1], [4.121, 2.547, 6.159], [6.396, 8.39, 7.485], [1.218, 2.916, 7.515], [8.677, 9.923, 6.128], [6.873, 1.595, 5.919], [0.132, 9.797, 8.271], [1.983, 9.258, 10.131], [5.158, 6.916, 6.168], [0.721, 5.212, 10.158], [8.592, 3.781, 6.022], [0.927, 6.826, 8.138], [0.043, 4.976, 6.323], [8.103, 10.026, 9.059], [6.085, 4.053, 6.424], [2.055, 8.754, 2.609], [7.41, 3.479, 1.412], [1.069, 8.959, 5.354], [3.242, 4.855, 6.929], [4.013, 3.376, 2.564], [9.997, 7.829, 10.221], [1.84, 3.322, 4.432], [5.156, 2.441, 0.665], [4.353, 8.602, 8.747], [9.654, 8.701, 2.672], [3.753, 0.228, 1.837], [4.758, 3.589, 8.756], [8.639, 6.439, 7.504], [3.559, 5.909, 1.896], [1.951, 7.177, 0.634], [2.991, 7.642, 7.151], [0.731, 1.384, 9.996], [4.534, 4.895, 4.66], [9.018, 1.159, 2.265], [7.201, 8.058, 0.08]], "Si": [[7.14, 3.172, 5.533], [4.906, 5.072, 9.36], [8.833, 7.401, 3.276], [4.63, 8.225, 7.054], [4.478, 4.16, 6.162], [5.127, 10.073, 1.455]], "Sn": [[5.788, 6.671, 4.246], [0.59, 8.588, 1.225], [7.089, 6.337, 0.952], [2.864, 4.824, 3.474], [2.574, 7.571, 9.204], [2.251, 1.952, 5.875], [9.873, 6.129, 9.084], [0.885, 3.313, 9.559], [2.849, 9.296, 4.526], [7.836, 0.624, 7.423], [1.867, 0.182, 8.944], [6.248, 9.15, 9.349], [1.759, 6.112, 6.41], [3.205, 2.008, 1.25], [5.308, 1.758, 9.415], [8.264, 3.458, 10.177], [10.596, 10.356, 6.282]], "Zn": [[10.259, 5.178, 2.908], [8.107, 10.075, 2.497], [5.026, 0.696, 5.83]]}}, "run_times": ["melt and quench on the learned potential PET-MAD-S 1.6 (with VASP's single points, to correct its pressure), 6 runs (100 to 103 atoms): 1,727 to 5,106 s each on 16 vCPUs (AMD EPYC, Intel Xeon).", "r²SCAN+rVV10 relaxation in VASP, 6 runs (100 to 103 atoms): 587 to 898 s each on 16 vCPUs (AMD EPYC, Intel Xeon).", "r²SCAN response to a field in VASP, 4 runs (100 to 103 atoms): 928 to 2,729 s each on 16 vCPUs (AMD EPYC, Intel Xeon).", "r²SCAN+rVV10 force constants in VASP, 4 runs (100 to 103 atoms): 1,483 to 2,326 s each on 16 vCPUs (AMD EPYC, Intel Xeon).", "r²SCAN+rVV10 elastic constants in VASP, 6 runs (100 to 103 atoms): 2,012 to 4,490 s each on 16 vCPUs (AMD EPYC, Intel Xeon).", "HSE06 levels in VASP, 4 runs (100 to 103 atoms): 219 to 265 s each on 16 vCPUs (AMD EPYC, Intel Xeon).", "r²SCAN optical spectrum in VASP, 4 runs (100 to 103 atoms): 1,310 to 2,681 s each on 16 vCPUs (AMD EPYC, Intel Xeon)."]}